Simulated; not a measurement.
{"formula": "Eu3TaO6", "space_group": "R-3", "property": "Mössbauer parameters", "of": {"nucleus": "151Eu"}, "method": {"name": "r²SCAN", "program": "dft", "known_error": "In our tests its isomer shifts missed 26 measured ones by 1.3 mm/s on average, of a range of 14."}, "notes": ["The parameters are for atoms at rest. Velocities are for the γ ray of 21.54 keV. The coupling is eQVzz, for the ground level's tabulated quadrupole moment Q of +903 mb (Stone, IAEA, INDC(NDS)-0833, 2021).", "The isomer shift is against EuF₃, from the density at the nucleus by a straight line that is fitted to the measured shifts of 26 sites. It spreads the shifts of Eu(II) about half as widely again as they are measured. For Eu(III) it has held only in oxides and a fluoride. Beside Cl and Br, r²SCAN left that ion partly divalent, and its shift 4 mm/s too low. We haven't compared this nucleus's calculated couplings with measured ones.", "Spin–orbit coupling is left out, which can move the gradients at and beside Eu and Ta. In our tests it moved some heavy elements' by next to nothing, and Bi's in Bi₂Se₃ by over half.", "The gradients are those of the magnetic state, whose order, uneven filling of the orbitals or slight distortion can give a site a gradient or an asymmetry that the structure's symmetry forbids.", "In a metal, Eu that is really trivalent or of intermediate valence can come out too nearly divalent, with a shift that is several mm/s too low.", "The remaining notes are on the crystal's structure and ground state.", "r²SCAN can make the volume of a compound of divalent Eu 5% too small.", "r²SCAN can choose the wrong magnetic order in a metal."], "caution": "The crystal's structure or ground state is in some doubt; see the notes after the results.", "values": {"sites": {"Eu": {"isomer_shift_mm_per_s": -7.4, "quadrupole_coupling_mm_per_s": null}}}, "structure": {"cell": {"a": 9.738, "c": 11.329}, "sites": [["Eu", "18f", 0.0401, 0.2686, 0.2066], ["Ta", "3a", 0, 0, 0], ["Ta", "3b", 0, 0, 0.5], ["O", "18f", 0.0261, 0.1765, 0.8944], ["O", "18f", 0.0281, 0.1874, 0.4053]], "relaxed_in": "r²SCAN", "starting_structure": "a guess, made by putting other elements into another crystal's structure, and relaxing or resizing it with learned potentials"}, "ground_state": {"method": "r²SCAN", "program": "dft", "energy_above_hull_meV_per_atom": 0, "magnetic_order": "ferromagnetic"}, "notes_on_the_results": {"notes": ["At Eu the calculation gives a quadrupole coupling eQVzz of −12.10 mm/s, from Vzz = −9.63 at right angles to c and η = 0.26, with Vzz in 10²¹ V/m².", "No quadrupole coupling is given as a value, since the f shell isn't half full, and this calculation can't be relied on for which of its orbitals are filled.", "No hyperfine field is given, since in our tests at Eu and Gd its contact part was 3 to 8 times the whole measured field.", "The remaining notes are on the crystal's structure and ground state.", "r²SCAN puts europium's filled 4f states too high, which often closes a gap, and then makes its magnetic order unreliable. In that functional the crystal's electrons nearly fill whole bands, so the real one may well be a semiconductor."]}, "run_times": {"this_property": ["r²SCAN single point with electric field gradients, 2 runs (20 atoms, spin-polarised): 3.0 min (275 k-points) and 6.2 min (648 k-points) on 16 vCPUs (Intel Xeon)."]}}